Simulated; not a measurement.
{"formula": "La3Cu3Bi4", "space_group": "I-43d", "property": "lattice thermal conductivity", "of": {"temperature_K": 300}, "method": {"name": "the phonons' Boltzmann equation with three-phonon, four-phonon and isotope scattering, and wave-like tunnelling between branches, on forces from r²SCAN+rVV10", "program": "The DFT code, phono3py 4.13 and FourPhonon 1.3, with our own scripts for the force constants and the isotopes' scattering", "known_error": "In our test of r²SCAN near 300 K on 44 crystals that are bonded in three dimensions, it lay typically 13% above single crystals' measured values and 50% above polycrystals', and one in ten was off by a factor of 2. Our tests used an earlier version of our scripts."}, "notes": ["The crystal is taken as perfectly ordered, and any mixing of its elements on one kind of site, as in a solid solution, would usually lower the conductivity, and greatly if their masses differ widely.", "The conductivity is a mean over directions, for the perfect lattice as it is at 0 K, whether or not that survives to this temperature.", "The force constants were fitted to the forces in 50 randomly displaced supercells, with Born charges found by perturbation theory with r²SCAN.", "The strongest bonds set the cubic forces' share, which says little of a loosely held atom.", "The carriers' medians are weighted by the heat that each mode carries, and that of the free path needn't be the product of the other two. These medians follow whichever modes still carry the heat, so more scattering can raise them.", "Branches are counted from the lowest at each wavevector.", "The phonons' mesh has 343 wavevectors, and a listed mode's share of the heat is that of all its equivalent wavevectors together. The modes nearest Γ also stand for the longer waves that the mesh misses, so their shares, and those of the lowest frequencies, depend on the mesh.", "Tunnelling between branches is in the conductivity, and is left out of the shares of the heat and of the medians.", "Wavevectors q are in the reciprocal axes of the conventional cell.", "The vibrations are calculated without spin–orbit coupling, which can shift them with such heavy atoms.", "The remaining notes are on the crystal's structure and ground state.", "The ground state's band edges weren't searched for again with spin–orbit coupling, so its gap with that may be too wide. The ground state's two gaps alone don't show whether spin–orbit coupling has inverted the bands.", "With spin–orbit coupling a gap in r²SCAN+rVV10 is usually too narrow, unless the bands are inverted, so it needn't be nearer the real one than the gap without."], "caution": "The crystal's structure or ground state is in some doubt; see the notes after the results.", "values": {"conductivity_W_per_m_K": 2.7, "isotopically_pure_conductivity_W_per_m_K": 2.7, "conductivity_in_100_nm_grains_W_per_m_K": 1.9, "frequency_below_which_heat_is_carried_in_100_nm_grains_cm-1": {"50%": 48, "90%": 103}, "percent_of_heat_by_the_lowest_three_branches_in_100_nm_grains": 60, "lattice_thermal_diffusivity_mm2_per_s": 1.7, "isochoric_heat_capacity_MJ_per_m3_K": 1.61, "heat_carriers": {"median_free_path_nm": null, "median_speed_km_per_s": 2.0, "median_lifetime_ps": null, "percent_of_heat_capacity_that_carries_half_the_heat": null}, "frequency_below_which_heat_is_carried_cm-1": {"50%": 42, "90%": 86}, "percent_of_heat_by_frequency_cm-1": {"0 to 20": 12, "20 to 40": 33, "40 to 60": 30, "60 to 80": 13, "80 to 100": 4, "100 to 120": 6, "over 120": 2}, "percent_of_heat_by_branch": {"1": 23, "2": 20, "3": 27, "4": 4, "5": 5, "6": 1, "7 to 60": 20}, "modes_that_carry_the_most_heat": [{"branch": 3, "at": "q = (1/7, 1/7, 0)", "equivalent_wavevectors": 12, "frequency_cm-1": 25, "speed_km_per_s": 3.6, "lifetime_ps": null, "percent_of_heat": null}, {"branch": 1, "at": "q = (1/7, 1/7, 0)", "equivalent_wavevectors": 12, "frequency_cm-1": 15, "speed_km_per_s": 2.2, "lifetime_ps": null, "percent_of_heat": null}, {"branch": 3, "at": "q = (2/7, 1/7, 1/7)", "equivalent_wavevectors": 24, "frequency_cm-1": 42, "speed_km_per_s": 3.4, "lifetime_ps": null, "percent_of_heat": null}, {"branch": 2, "at": "q = (1/7, 1/7, 0)", "equivalent_wavevectors": 12, "frequency_cm-1": 15, "speed_km_per_s": 2.2, "lifetime_ps": null, "percent_of_heat": null}, {"branch": 3, "at": "q = (3/7, 1/7, 0)", "equivalent_wavevectors": 24, "frequency_cm-1": 53, "speed_km_per_s": 3.1, "lifetime_ps": null, "percent_of_heat": null}, {"branch": 5, "at": "q = (3/7, 2/7, 1/7)", "equivalent_wavevectors": 48, "frequency_cm-1": 62, "speed_km_per_s": 2.4, "lifetime_ps": null, "percent_of_heat": null}, {"branch": 3, "at": "q = (2/7, 0, 0)", "equivalent_wavevectors": 6, "frequency_cm-1": 35, "speed_km_per_s": 3.5, "lifetime_ps": null, "percent_of_heat": null}, {"branch": 2, "at": "q = (2/7, 1/7, 1/7)", "equivalent_wavevectors": 24, "frequency_cm-1": 25, "speed_km_per_s": 2.0, "lifetime_ps": null, "percent_of_heat": null}], "heat_capacity_weighted_anharmonic_linewidth_percent_of_frequency": 1.0, "cubic_forces_at_classical_thermal_displacements_percent_of_harmonic": 17, "four_phonon_percent_of_heat_carrying_phonons_scattering": 5, "tunnelling_percent_of_conductivity": 9}, "structure": {"cell": {"a": 10.024}, "sites": [["La", "12a", 0.375, 0, 0.25], ["Cu", "12b", 0.875, 0, 0.25], ["Bi", "16c", 0.0805, 0.0805, 0.0805]], "relaxed_in": "r²SCAN+rVV10", "starting_structure": "a calculated one from the Materials Project"}, "ground_state": {"method": "r²SCAN+rVV10", "program": "dft", "energy_above_hull_meV_per_atom": 8, "magnetic_order": "none"}, "notes_on_the_results": {"notes": ["The isotopes' scattering is by Tamura's formula, with each atom's density of modes from our own sum over 16,666 wavevectors, in place of phono3py's widths. The Boltzmann equation's time includes two further solutions that were made as checks.", "The conductivity may not be converged, since the mesh of phonons has only 343 wavevectors.", "In a piezoelectric crystal single modes' lifetimes are sensitive to the dynamical quadrupoles, which are left out. So the listed modes have no lifetimes or shares of the heat, and only the speed is given for the carriers.", "The conductivity would be 5% higher without four-phonon scattering, and unchanged in the relaxation-time approximation.", "Our own correction for the longest sound waves, which phono3py's mesh samples poorly, gives 12% of the conductivity.", "The grains' walls are taken to scatter every phonon. The conductivity in grains includes 0.24 W/(m K) of tunnelling, which was calculated again with the walls' scattering added to the modes' widths.", "Tunnelling isn't calculated again for the mean values without four-phonon scattering and with one isotope of each element, but is held at 0.24 W/(m K).", "By the fitted force constants, the lowest optical mode at Γ is 62 cm⁻¹, with 54% of its kinetic energy on Bi and 39% on La; and the lowest mode of the waves that double the cell, at N, is 47 cm⁻¹, moving the atoms mostly across the wavevector, with 59% of its kinetic energy on Bi, 27% on La and 14% on Cu. A mode can be low because its atoms are heavy, so these shares needn't show which atom is held most loosely.", "A separate calculation of its harmonic spectrum, by frozen waves, found no imaginary mode at its own wavevectors.", "The remaining notes are on the crystal's structure and ground state.", "In r²SCAN+rVV10, a gap as narrow as this crystal's is often half the real one, or less."]}, "run_times": {"this_property": ["Drawing of randomly displaced supercells: 1 s on 4 vCPUs (AMD EPYC).", "r²SCAN+rVV10 single point, 54 runs: from 59 s (60 atoms, 12 k-points) to 5.0 min (80 atoms, 18 k-points) on 16 vCPUs, summing to 1.9 h.", "r²SCAN DFPT permittivity and Born charges with their ground state (20 atoms, 5×5×5 k-mesh, further k-points of its own for the field's response): 2.4 min on 16 vCPUs (AMD EPYC).", "phono3py and FourPhonon, phonon Boltzmann transport with three-phonon scattering and randomly sampled four-phonon processes, after a fit of force constants to given forces (20 atoms, 343 three-phonon q-points): 2.9 min on 16 vCPUs (Intel Xeon).", "Together these used 32 vCPU-hours."]}}